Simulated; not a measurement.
{"material": "RuAl(110) on WB(110) (α-MoB structure)", "family": "metal films on borides", "design": {"metal": "RuAl(110)", "substrate": "WB(110)"}, "interface": "RuAl(110) on WB(110) (α-MoB structure)", "metal_structure": "caesium chloride", "model": "A clean film on a clean face, at 0 K. It is strained to a common cell with at least six of its atoms to a layer, and never to a smaller one or a multiple of that, even where the two lattices match, so it usually meets the face at many different sites. The work of adhesion is the work to part them, or twice the metal's surface energy if that is less. The contact angle follows from it by the Young–Dupré equation.", "method": "r²SCAN+rVV10 with PAW at 450 eV, in the DFT code. The learned potential PET-MAD searched for the face's reconstruction and the film's placing, and DFT relaxed the lowest that it found, with the ceramic's lower half held and the film's outer layers rigid. There is no dipole correction. Each material's crystal and surface energy, and an insulator's band edges, were calculated once beforehand, and aren't among this design's timed runs.", "check_against_measurements": {"summary": "The work of adhesion was compared with published wetting, mostly read at second hand (Samsonov 1973, Passerone 2006 and 2007, and others). Nearly all is of liquid drops, whose works were divided by 0.78, the median ratio of the liquids' measured tensions to the calculated surface energies. On 18 pairs, changes were 1.21 J/m² off, against 1.36 for predicting none. All 18 were calculated to wet fully, though 13 were measured at over 90°, perhaps on oxidised faces. Each value is then twice the metal's surface energy, whatever the substrate. With one disputed pair, Cu on TiB₂, the method is no better than predicting no change. The height is unchecked. Those pairs are all on TiB₂, ZrB₂ and HfB₂, so the other borides are unchecked, as are films of Sb, Bi and compounds.", "properties": {"work of adhesion": {"bar": "missed, with an error in a change of 1.21 J/m² where at most 0.45 was allowed, and 55% of signs right where 80% were needed", "least_change_taken_as_resolved": "1.3 J/m²"}}}, "warnings": ["The film is perfectly ordered, and none of its elements is let gather at a face. Its contact angle is only formal."], "work_of_adhesion_J_per_m2": 3.97, "work_to_part_J_per_m2": 3.97, "work_to_part_before_sides_relax_J_per_m2": 4.97, "work_to_part_by_PET_MAD_J_per_m2": 3.54, "given_back_as_sides_relax_J_per_m2": {"film": 0.52, "ceramic": 0.47}, "contact_angle_degrees": 62, "metal_surface_energy_J_per_m2": 2.7, "ceramic_surface_energy_mean_of_both_faces_J_per_m2": 2.87, "first_layer_above_highest_ceramic_atom_angstrom": 1.76, "first_layer_to_nearest_ceramic_atom": {"Al–W": {"least_angstrom": 2.55, "mean_angstrom": 2.78, "film_atoms": 6, "film_atoms_near_the_least": 4, "near_means_within_angstrom": 0.35}, "Al–B": {"least_angstrom": 2.3, "mean_angstrom": 2.73, "film_atoms": 6, "film_atoms_near_the_least": 3, "near_means_within_angstrom": 0.35}, "Ru–W": {"least_angstrom": 2.42, "mean_angstrom": 2.82, "film_atoms": 6, "film_atoms_near_the_least": 2, "near_means_within_angstrom": 0.35}, "Ru–B": {"least_angstrom": 2.05, "mean_angstrom": 2.26, "film_atoms": 6, "film_atoms_near_the_least": 5, "near_means_within_angstrom": 0.35}}, "in_the_top_angstrom_of_a_cell_of_the_bare_face": "4 B and 2 W", "area_angstrom2": 74.5, "film_principal_strains": [0.0406, -0.0478], "angle_as_laid_between_film_shortest_in_plane_bond_and_face_shortest_repeat_degrees": 16.4, "k_mesh": [3, 3, 1], "crystals": ["WB is indexed in I41/amd, with a = 3.124 Å, c = 16.869 Å, as DFT relaxed it. It started from the Crystallography Open Database's entry 9008954, which PET-MAD relaxed first.", "RuAl is indexed in Pm-3m, with a = 2.977 Å, as DFT relaxed it. It started from the Crystallography Open Database's entry 1527371, which PET-MAD relaxed first."], "structure_relaxed_by_PET_MAD": {"cell_angstrom": [[-7.6, -4.273, 0.0], [2.238, -8.547, 0.0], [0.0, 0.0, 27.074]], "elements": ["W", "W", "W", "W", "B", "B", "B", "B", "W", "W", "W", "W", "B", "B", "B", "B", "W", "W", "W", "W", "B", "B", "B", "B", "W", "W", "W", "W", "B", "B", "B", "B", "W", "W", "W", "W", "B", "B", "B", "B", "W", "W", "W", "W", "B", "B", "B", "B", "W", "W", "W", "W", "B", "B", "B", "B", "W", "W", "W", "W", "B", "B", "B", "B", "Al", "Al", "Al", "Al", "Al", "Al", "Ru", "Ru", "Ru", "Ru", "Ru", "Ru", "Al", "Al", "Al", "Al", "Al", "Al", "Ru", "Ru", "Ru", "Ru", "Ru", "Ru", "Al", "Al", "Al", "Al", "Al", "Al", "Ru", "Ru", "Ru", "Ru", "Ru", "Ru", "Al", "Al", "Al", "Al", "Al", "Al", "Ru", "Ru", "Ru", "Ru", "Ru", "Ru"], "positions_angstrom": [[-4.816, -11.533, 5.686], [-5.935, -7.26, 5.686], [-0.543, -1.284, 5.686], [0.576, -5.558, 5.686], [-0.63, -3.57, 5.5], [0.489, -7.843, 5.5], [-4.729, -9.248, 5.501], [-5.848, -4.975, 5.501], [-4.412, -3.428, 6.635], [-3.293, -7.702, 6.635], [-0.948, -9.39, 6.636], [-2.068, -5.117, 6.636], [-2.148, -2.877, 6.113], [-1.029, -7.15, 6.113], [-3.207, -9.94, 6.105], [-4.326, -5.667, 6.105], [-5.376, -9.415, 7.755], [-6.496, -5.141, 7.755], [0.014, -3.406, 7.755], [1.133, -7.679, 7.755], [-1.244, -1.468, 7.761], [-0.125, -5.741, 7.761], [-4.118, -11.353, 7.761], [-5.237, -7.08, 7.761], [-2.707, -9.842, 8.805], [-3.826, -5.568, 8.805], [-2.655, -2.978, 8.805], [-1.536, -7.252, 8.805], [-0.311, -9.214, 8.805], [-1.43, -4.941, 8.805], [-5.05, -3.606, 8.805], [-3.932, -7.879, 8.805], [-4.793, -11.533, 9.969], [-5.916, -7.272, 9.937], [-0.576, -1.29, 9.967], [0.553, -5.559, 9.97], [-0.695, -3.602, 9.957], [0.445, -7.877, 9.977], [-4.714, -9.213, 10.024], [-5.802, -4.958, 9.977], [-4.403, -3.405, 11.023], [-3.271, -7.696, 10.995], [-0.988, -9.422, 10.971], [-2.098, -5.135, 10.983], [-1.974, -2.808, 11.019], [-0.841, -7.076, 10.995], [-3.431, -10.011, 11.018], [-4.514, -5.752, 10.962], [-5.383, -9.351, 12.3], [-6.434, -5.18, 12.153], [0.015, -3.419, 12.138], [1.099, -7.736, 12.202], [-1.216, -1.485, 12.303], [-0.048, -5.732, 12.281], [-4.176, -11.394, 12.305], [-5.688, -7.146, 13.467], [-2.716, -9.794, 13.109], [-3.815, -5.586, 13.045], [-2.694, -3.061, 13.132], [-1.514, -7.27, 13.061], [-0.412, -9.315, 13.14], [-1.325, -4.964, 13.236], [-5.019, -3.602, 13.294], [-3.934, -7.862, 13.279], [-2.057, -12.876, 15.373], [-4.606, -14.251, 15.16], [-2.265, -17.87, 15.229], [-7.076, -15.74, 15.493], [-4.836, -19.286, 15.058], [-7.374, -20.775, 15.474], [-2.001, -10.457, 15.365], [-4.561, -11.76, 14.483], [-2.171, -15.386, 15.25], [-7.153, -13.239, 14.957], [-4.648, -16.782, 14.953], [-7.276, -18.196, 15.169], [-3.332, -11.132, 17.363], [-5.812, -12.52, 17.266], [-3.458, -16.125, 17.338], [-8.3, -13.944, 17.38], [-5.937, -17.516, 17.321], [-0.883, -14.691, 17.392], [-8.401, -16.475, 17.438], [-3.369, -13.604, 17.321], [-1.005, -17.198, 17.402], [-5.832, -14.991, 17.347], [-3.521, -18.617, 17.235], [-6.003, -20.002, 17.341], [-2.082, -12.901, 19.469], [-4.616, -14.326, 19.469], [-2.23, -17.887, 19.469], [-7.149, -15.75, 19.469], [-4.763, -19.311, 19.469], [-7.296, -20.736, 19.469], [-2.009, -10.409, 19.469], [-4.542, -11.833, 19.469], [-2.156, -15.394, 19.469], [-7.075, -13.258, 19.469], [-4.689, -16.819, 19.469], [-7.223, -18.243, 19.469], [-3.275, -11.121, 21.574], [-5.809, -12.545, 21.574], [-3.423, -16.106, 21.574], [-8.342, -13.97, 21.574], [-5.956, -17.531, 21.574], [-0.89, -14.682, 21.574], [-8.416, -16.462, 21.574], [-3.349, -13.614, 21.574], [-0.963, -17.175, 21.574], [-5.882, -15.038, 21.574], [-3.497, -18.599, 21.574], [-6.03, -20.024, 21.574]]}, "structure_relaxed_by_DFT": {"cell_angstrom": [[-7.6, -4.273, 0.0], [2.238, -8.547, 0.0], [0.0, 0.0, 27.074]], "elements": ["W", "W", "W", "W", "B", "B", "B", "B", "W", "W", "W", "W", "B", "B", "B", "B", "W", "W", "W", "W", "B", "B", "B", "B", "W", "W", "W", "W", "B", "B", "B", "B", "W", "W", "W", "W", "B", "B", "B", "B", "W", "W", "W", "W", "B", "B", "B", "B", "W", "W", "W", "W", "B", "B", "B", "B", "W", "W", "W", "W", "B", "B", "B", "B", "Al", "Al", "Al", "Al", "Al", "Al", "Ru", "Ru", "Ru", "Ru", "Ru", "Ru", "Al", "Al", "Al", "Al", "Al", "Al", "Ru", "Ru", "Ru", "Ru", "Ru", "Ru", "Al", "Al", "Al", "Al", "Al", "Al", "Ru", "Ru", "Ru", "Ru", "Ru", "Ru", "Al", "Al", "Al", "Al", "Al", "Al", "Ru", "Ru", "Ru", "Ru", "Ru", "Ru"], "positions_angstrom": [[-4.816, -11.533, 5.686], [-5.935, -7.26, 5.686], [-0.543, -1.284, 5.686], [0.576, -5.558, 5.686], [-0.63, -3.57, 5.5], [0.489, -7.843, 5.5], [-4.729, -9.248, 5.501], [-5.848, -4.975, 5.501], [-4.412, -3.428, 6.635], [-3.293, -7.702, 6.635], [-0.948, -9.39, 6.636], [-2.068, -5.117, 6.636], [-2.148, -2.877, 6.113], [-1.029, -7.15, 6.113], [-3.207, -9.94, 6.105], [-4.326, -5.667, 6.105], [-5.376, -9.415, 7.755], [-6.496, -5.141, 7.755], [0.014, -3.406, 7.755], [1.133, -7.679, 7.755], [-1.244, -1.468, 7.761], [-0.125, -5.741, 7.761], [-4.118, -11.353, 7.761], [-5.237, -7.08, 7.761], [-2.707, -9.842, 8.805], [-3.826, -5.568, 8.805], [-2.655, -2.978, 8.805], [-1.536, -7.252, 8.805], [-0.311, -9.214, 8.805], [-1.43, -4.941, 8.805], [-5.05, -3.606, 8.805], [-3.932, -7.879, 8.805], [-4.808, -11.525, 9.969], [-5.922, -7.258, 9.93], [-0.572, -1.289, 9.958], [0.554, -5.556, 9.956], [-0.694, -3.599, 9.939], [0.446, -7.874, 9.967], [-4.71, -9.209, 10.008], [-5.816, -4.952, 9.975], [-4.388, -3.41, 11.016], [-3.247, -7.694, 10.985], [-0.991, -9.421, 10.969], [-2.106, -5.135, 10.988], [-1.98, -2.813, 10.999], [-0.848, -7.074, 10.981], [-3.416, -10.016, 11.0], [-4.507, -5.755, 10.947], [-5.377, -9.341, 12.216], [-6.444, -5.171, 12.134], [0.004, -3.43, 12.102], [1.087, -7.752, 12.189], [-1.212, -1.492, 12.324], [-0.043, -5.739, 12.26], [-4.194, -11.387, 12.312], [-5.703, -7.172, 13.393], [-2.707, -9.801, 13.108], [-3.83, -5.592, 13.033], [-2.696, -3.087, 13.126], [-1.537, -7.268, 13.058], [-0.418, -9.295, 13.156], [-1.273, -4.944, 13.259], [-5.038, -3.606, 13.302], [-3.967, -7.878, 13.215], [-2.047, -12.877, 15.354], [-4.597, -14.256, 15.138], [-2.269, -17.885, 15.211], [-7.076, -15.74, 15.491], [-4.843, -19.274, 15.058], [-7.335, -20.773, 15.48], [-1.997, -10.433, 15.334], [-4.595, -11.761, 14.482], [-2.148, -15.404, 15.215], [-7.126, -13.226, 14.965], [-4.66, -16.77, 14.932], [-7.263, -18.208, 15.156], [-3.332, -11.146, 17.337], [-5.806, -12.522, 17.268], [-3.453, -16.124, 17.315], [-8.279, -13.94, 17.361], [-5.941, -17.503, 17.3], [-0.876, -14.697, 17.371], [-8.414, -16.47, 17.397], [-3.357, -13.625, 17.292], [-1.002, -17.214, 17.36], [-5.823, -14.99, 17.324], [-3.525, -18.607, 17.224], [-5.994, -19.989, 17.323], [-2.078, -12.896, 19.428], [-4.611, -14.321, 19.428], [-2.225, -17.882, 19.428], [-7.144, -15.745, 19.428], [-4.758, -19.306, 19.428], [-7.292, -20.731, 19.428], [-2.004, -10.403, 19.428], [-4.537, -11.828, 19.428], [-2.151, -15.389, 19.428], [-7.07, -13.252, 19.428], [-4.685, -16.813, 19.428], [-7.218, -18.238, 19.428], [-3.27, -11.116, 21.533], [-5.804, -12.54, 21.533], [-3.418, -16.101, 21.533], [-8.337, -13.964, 21.533], [-5.951, -17.526, 21.533], [-0.885, -14.677, 21.533], [-8.411, -16.457, 21.533], [-3.344, -13.608, 21.533], [-0.959, -17.17, 21.533], [-5.878, -15.033, 21.533], [-3.492, -18.594, 21.533], [-6.025, -20.018, 21.533]]}, "run_times": ["search of a film's placings with PET-MAD (112 atoms): 77 s on 16 vCPUs (AMD EPYC).", "r²SCAN+rVV10 relaxation of a slab, 5 runs (48 to 112 atoms): 36 to 423 s each on 16 vCPUs (AMD EPYC, Intel Xeon)."]}